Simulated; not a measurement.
{"material": "amorphous Sn₇₁Ga₁₆Zn₁₃ oxide", "nominal_atomic_percent": {"Ga": 5.73, "O": 64.16, "Sn": 25.45, "Zn": 4.66}, "how_its_cells_were_made": "The learned potential PET-MAD-S 1.6 cooled 6 melts of about 102 atoms (starting temperature 3100 to 3700 K) at 68 to 81 K/ps, with its pressure corrected to DFT's, to 45% of their starting temperature, and then to 300 K in a few ps. VASP, in r²SCAN+rVV10 without spin, then relaxed each glass's atoms and volume at 0 K. Springs kept the hot anions from pairing. So fast a quench leaves more disorder than a real glass has, and the composition may really crystallise or unmix.", "cell": "Number 6 of 6. One cell's values scatter about the glass's.", "atoms_in_the_cell": {"Ga": 6, "O": 66, "Sn": 26, "Zn": 5}, "structure": {"method": "A learned potential's quench, last relaxed in r²SCAN+rVV10 by our DFT code.", "cubic_cell_side_angstrom": 10.987, "positions_angstrom": {"Ga": [[4.83, 0.1, 1.76], [8.1, 4.61, 4.52], [5.82, 7.42, 4.37], [4.44, 1.69, 10.08], [2.92, 4.56, 10.84], [5.08, 5.69, 1.85]], "O": [[9.24, 5.14, 3.13], [5.99, 1.1, 6.39], [8.9, 3.12, 10.64], [1.56, 2.8, 3.69], [5.37, 7.45, 8.1], [7.99, 10.95, 0.95], [3.42, 0.45, 4.86], [9.72, 0.73, 3.14], [5.47, 10.74, 8.45], [5.19, 6.23, 5.76], [10.41, 5.23, 10.47], [3.96, 1.69, 2.28], [8.51, 10.43, 5.09], [3.57, 6.15, 0.79], [9.57, 7.87, 10.03], [5.56, 0.71, 0.2], [0.91, 9.83, 3.91], [7.61, 4.72, 6.27], [10.65, 9.7, 6.45], [6.96, 8.75, 10.19], [2.83, 0.59, 10.16], [10.25, 3.44, 1.76], [7.05, 7.96, 5.78], [7.61, 8.83, 2.84], [6.92, 3.1, 4.35], [2.73, 5.79, 6.82], [8.48, 6.48, 1.08], [8.24, 9.73, 7.91], [0.55, 7.34, 7.93], [4.7, 4.38, 2.99], [6.34, 2.49, 9.5], [0.25, 1.49, 5.8], [10.63, 7.43, 2.35], [3.62, 9.91, 2.39], [2.5, 7.78, 3.28], [4.55, 8.74, 5.18], [7.25, 5.66, 9.08], [9.78, 3.61, 5.04], [1.99, 8.34, 5.8], [0.79, 5.7, 4.54], [9.74, 7.71, 4.74], [8.3, 0.62, 9.51], [0.66, 10.46, 9.08], [7.2, 2.98, 1.61], [8.76, 7.05, 7.44], [10.76, 2.1, 8.71], [6.19, 0.63, 3.01], [7.14, 6.15, 3.77], [5.52, 4.27, 7.63], [10.48, 4.81, 7.52], [8.24, 2.19, 7.04], [6.32, 5.33, 0.48], [4.42, 9.09, 0.12], [0.84, 1.48, 0.69], [3.84, 5.15, 9.26], [10.3, 9.92, 0.45], [1.71, 3.14, 6.94], [4.38, 3.34, 0.03], [5.09, 7.38, 2.6], [2.26, 0.27, 7.13], [4.1, 3.06, 5.76], [1.79, 3.42, 9.65], [3.24, 8.79, 8.13], [1.69, 8.72, 0.52], [3.79, 2.15, 8.35], [1.63, 4.13, 1.12]], "Sn": [[3.39, 8.05, 1.46], [8.72, 9.75, 10.2], [8.82, 8.73, 6.27], [8.02, 10.75, 2.96], [1.17, 10.6, 0.03], [6.83, 6.36, 7.14], [8.61, 4.5, 1.13], [10.02, 6.31, 8.82], [5.09, 9.01, 9.32], [10.47, 10.96, 4.81], [5.61, 2.68, 2.86], [3.47, 4.08, 7.51], [1.74, 1.55, 8.63], [5.73, 4.42, 9.74], [3.82, 7.46, 6.66], [0.04, 4.11, 3.51], [8.7, 7.2, 2.97], [7.33, 0.5, 7.76], [7.46, 1.67, 0.03], [0.67, 7.68, 4.04], [2.31, 2.01, 5.37], [2.97, 9.6, 4.28], [10.15, 2.92, 6.95], [0.1, 3.28, 10.8], [1.29, 9.26, 7.6], [6.31, 3.06, 6.25]], "Zn": [[4.24, 0.44, 7.02], [0.84, 5.81, 6.53], [7.32, 6.95, 10.6], [2.26, 2.43, 1.84], [10.83, 7.95, 0.55]]}}, "density": {"method": "The volume that VASP's r²SCAN+rVV10 gave after the learned potential's quench.", "known_error": "It was 4% from the measured density (root mean square) in 45 oxide glasses and dense films.", "g_per_cm3": 6.12}, "thermal_conductivity": {"method": "Calculated by the harmonic theory of Allen and Feldman, in r²SCAN+rVV10 without spin, by our plane-wave PAW DFT code. That relaxed the cell's atoms again at its volume, to 0.003 eV/Å, and found its force constants by perturbation theory, at 500 eV and Γ. They were interpolated to 4×4×4 wavevectors, with the long-ranged forces of the Born charges. A mode's diffusivity sums its couplings to the others by the heat flux, and we gave that sum's delta function a Gaussian's standard deviation of 1 meV, which is four spacings of the lower half of the modes. The modes have Bose–Einstein statistics, and the structure is frozen at every temperature. Anharmonicity, the long free paths of sound waves, any electrons' heat and a film's interfaces are left out.", "known_error": "It usually reads low, and it failed its check on films. For about 55 bulk oxide glasses at room temperature, it gave a median 0.8 of the measured value, and 0.65 to 1.1 for eight in ten. About a quarter of those were measured as diffusivities, which we multiplied by our own heat capacities. For 19 oxide and nitride films the median was 0.8 too, but that range was 0.5 to 1.6, and it predicted the changes between one laboratory's films no better than assuming none. In–Zn and In–Ga–Zn oxides read 0.45 to 0.75, and no oxide of Hf or Zr could be checked. Other temperatures are nearly unchecked, and the cold values can be much lower still, as Si₃N₄'s was at 100 K.", "cautions": ["Some of these results are doubtful; see the notes after them."], "at_300_k_w_per_m_k": 0.76, "along_x_y_and_z_at_300_k_w_per_m_k": [0.815, 0.744, 0.722], "by_temperature_w_per_m_k": {"100 K": 0.41, "150 K": 0.545, "200 K": 0.642, "250 K": 0.711, "300 K": 0.76, "400 K": 0.822, "500 K": 0.856, "600 K": 0.876}, "notes_on_the_results": {"cautions": ["In this cell, some interpolated modes away from Γ are imaginary, and are left out."]}}, "dielectric_response": {"method": "Perturbation theory in r²SCAN+rVV10 by our DFT code, on a shifted 2×2×2 mesh, with the ions' part from the harmonic modes at Γ. One soft mode can dominate that part in a cell.", "known_error": "These weren't themselves checked against measurements. In 356 oxide cells both constants were a median 2% above those of a method in VASP, whose static constant erred by about 25% against measured oxides. That one was 1.6 to 1.8 times too high for five of nine films with much La or Zr, and only 0.4 to 0.6 of the four highest measured constants, those of Nb₂O₅, SrTa₂O₆, LaLuO₃ and a bismuth borate.", "electronic_dielectric_constant": 4.11, "static_dielectric_constant": 16.3, "mean_born_charges_e": {"Ga": 3.01, "O": -2.03, "Sn": 4.05, "Zn": 2.16}}, "run_times": ["r²SCAN+rVV10 relaxation, perturbation theory with a field and Allen–Feldman sums in our DFT code (103 atoms): 685 s on 16 vCPUs (AMD EPYC)."]}